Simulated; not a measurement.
{"formula": "TlBa2YCu2O7", "space_group": "P4/mmm", "property": "altermagnetism and spin splitting", "method": {"name": "r²SCAN+U (U = 3 eV on Cu)", "program": "dft", "known_error": "Its classing of a given order agreed with a second analysis for all 137 antiferromagnets in our tests, so it is as sure as the calculated order and structure."}, "notes": ["The values leave out spin–orbit coupling.", "The remaining notes are on the crystal's structure and ground state.", "In our tests on ten oxides and oxychlorides of divalent Cu, the gap in r²SCAN with a U missed measured ones by 0.4 eV on average, and was from 1.0 too narrow to 0.4 too wide.", "r²SCAN+U can choose the wrong magnetic order, or give one to a crystal that really has none.", "Where Cu is beyond divalent, the gap and the moments can be false: r²SCAN with a U gave both to LaCuO₃, whose films are paramagnetic metals (Wang et al., arXiv:2504.07369, 2025)."], "structure": {"cell": {"a": 3.851, "c": 12.558}, "sites": [["Tl", "1a", 0, 0, 0], ["Ba", "2h", 0.5, 0.5, 0.2073], ["Y", "1d", 0.5, 0.5, 0.5], ["Cu", "2g", 0, 0, 0.3718], ["O", "1c", 0.5, 0.5, 0], ["O", "2g", 0, 0, 0.1651], ["O", "4i", 0, 0.5, 0.3865]], "relaxed_in": "r²SCAN+U (U = 3 eV on Cu)", "starting_structure": "a calculated one from the Materials Project"}, "values": {"is_altermagnet": false, "largest_spin_moment_within_a_sphere_μB": 0.58}, "measured": ["Measured: ordered moment 0.52 μB (powder, for Cu, neutron diffraction).", "Measured: ordered moment 0.52 μB (for Cu, at a low temperature, by neutron scattering)."], "ground_state": {"method": "r²SCAN+U", "program": "dft", "energy_above_hull_meV_per_atom": 0, "magnetic_order": "antiferromagnetic"}, "notes_on_the_results": {"notes": ["In the calculated order, spins are opposed in all of the Cu–Cu pairs at 3.22 Å and in all at 3.85 Å. The real crystal's pattern can be another.", "It isn't an altermagnet, since a translation takes one spin's atoms to the other's, which makes the two spins' bands the same at every k-point. None of the orders that were searched is one."]}}